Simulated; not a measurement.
{"formula": "BiMg2O2(PO4)", "space_group": "Pnma", "property": "point defect", "of": {"defect": "Mg on Bi's site"}, "method": {"name": "HSE06 supercell at one k-point, with the atoms held where r²SCAN left them after a search in PBEsol, and corrected for its size", "program": "VASP 6.6.1, with our DFT code for the band gap and the permittivities, and pydefect 0.10.1 for the correction", "known_error": "This sort of defect wasn't checked systematically, but donors' levels deeper than 0.1 eV were 0.3 eV from measured ones on average, and anion vacancies' 0.5 eV; it binds localised holes less deeply than our study in r²SCAN, by up to 2 eV in the widest gaps."}, "notes": ["Charges from +1 to −1 were calculated, in a supercell of 80 atoms whose images lie 9.4 Å apart. There, at one mean-value k-point, away from Γ, VASP relaxed eight defect structures with PBEsol, and then, with r²SCAN, the best at each charge that the defect held. A relaxation stops, often at its first step in the second functional, once it is predicted to gain under 4 meV more in the first or 8 meV in the second, and that gain is counted. One that runs out of steps may have up to 50 meV left. The size correction (after Kumagai and Oba) uses a static permittivity of 7.6 to 16.2 by axis.", "This Mg has no valence electron left to give once the defect's charge is −1, so at +1 the further holes are on the host's atoms. Only the nearest neighbours are listed, so longer bonds may be left out.", "The remaining notes are on the crystal's structure and ground state.", "With spin–orbit coupling a gap in r²SCAN is usually too narrow, so it needn't be nearer the real one than the gap without."], "caution": "Some of these results are doubtful; see the notes after them.", "structure": {"cell": {"a": 11.901, "b": 5.286, "c": 7.808}, "sites": [["Bi", "4c", 0.0971, 0.25, 0.0088], ["Mg", "4c", 0.4011, 0.25, 0.1906], ["Mg", "4c", 0.4058, 0.25, 0.7984], ["P", "4c", 0.1983, 0.25, 0.4823], ["O", "4c", 0.2551, 0.25, 0.3068], ["O", "4c", 0.284, 0.25, 0.6274], ["O", "8d", 0.0045, 0.5019, 0.8281], ["O", "8d", 0.1245, 0.0077, 0.4946]], "relaxed_in": "r²SCAN", "starting_structure": "a calculated one from the Materials Project"}, "values": {"host_band_gap_eV": 5.08, "stable_charges": [1, 0, -1], "transition_levels": [{"charges": "+1/0", "above_valence_band_eV": 0.87, "below_conduction_band_eV": 4.21}, {"charges": "0/-1", "above_valence_band_eV": 0.91, "below_conduction_band_eV": 4.17}]}, "ground_state": {"method": "r²SCAN", "program": "our DFT code", "energy_above_hull_meV_per_atom": 0, "magnetic_order": "none"}, "notes_on_the_results": {"notes": ["VASP then ran HSE06 on three of the defect's structures and on the perfect cell, with the atoms held. Those are the states that were stable in r²SCAN or might become so, and the hybrid hasn't tested any other charge. The valence-band top is the perfect cell's highest level, moved by r²SCAN's step from its k-point to the true top, and the gap of 5.1 eV is HSE06's by our DFT code. These values leave out spin–orbit coupling, which narrows the ground state's gap by 0.45 eV.", "As the Fermi level rises through the gap, the defect's charge goes from +1 to 0, then −1. (+1/0) lies 0.87 eV above the valence-band top and 4.21 eV below the conduction-band bottom. (0/−1) lies 0.91 eV above the valence-band top and 4.17 eV below the conduction-band bottom.", "Counting from the valence-band top, the study from r²SCAN's energies, in the same gap, has (+1/0) unsettled at 0.00 eV; (0/−1) at 1.52 eV. That study's energy at a charge of 0 isn't plain r²SCAN's, whose self-interaction tends to spread a carrier. The trapped hole's energy is taken from its orbital, as calculated in the same structure without that carrier.", "At a charge of −1, it has 4 O at 1.99 Å, where Bi had 4 O at 2.19 to 2.23 Å, and lies 0.6 Å off the site. At a charge of 0, with one unpaired electron and 73% of the atoms' spin on two O, it has 4 O at 1.98 to 2.01 Å, where Bi had 4 O at 2.19 to 2.23 Å, and lies 0.5 Å off the site. At a charge of +1, it has 4 O at 1.95 to 2.00 Å, where Bi had 4 O at 2.19 to 2.23 Å, and lies 0.4 Å off the site, and two O have formed a bond of 1.57 Å.", "At a charge of +1, HSE06 leaves a force of 0.7 eV/Å, net of any in the perfect cell, on an atom, so that state might gain up to some tenths of an eV by relaxing. With self-interaction taken out, the study in r²SCAN traps a hole 1.52 eV from the valence-band top, at a charge of 0. Methods can differ by half an eV or more on such a carrier, even on one structure.", "The charge 0 is stable by only 0.02 eV, which is within this method's error, so it may not be stable at all. In the study in r²SCAN, the last hole at a charge of +1 is bound hardly more deeply, if at all, than one that traps itself in the perfect crystal, which gains 0.78 eV with its self-interaction avoided. So it may belong or pass to the host, and that charge may not be stable. In such a compound of Bi, HSE06's gap may be too wide as well as too narrow, and the levels' depths err with it.", "The remaining notes are on the crystal's structure and ground state.", "The ground state's band edges weren't searched for again with spin–orbit coupling, so its gap with that may be too wide.", "Without spin–orbit coupling, a wide gap in r²SCAN of an oxide of Bi is typically within about 10% of the measured edge of absorption."]}, "run_times": {"this_property": ["Our DFT code, r²SCAN single point (40 atoms, 24 k-points): 18 s on 4 vCPUs (AMD EPYC).", "Our DFT code, HSE06 single point with band energies (40 atoms, 18 k-points, bands at 3 k-points): 3.0 min on 16 vCPUs (AMD EPYC).", "Our DFT code, r²SCAN single point with band energies (40 atoms, 54 k-points, bands at 4 k-points): 22 s on 16 vCPUs (Intel Xeon).", "Our DFT code, r²SCAN DFPT Γ-point phonons, permittivity and Born charges with their ground state (40 atoms, 24 k-points, further k-points of its own for the field's response): 3.3 min on 16 vCPUs (AMD EPYC).", "pydefect, finite-size charge corrections, 17 runs: 2 to 3 s each on 4 vCPUs, summing to 37 s.", "Its runs, timed or not, include those on the perfect crystal, and the semilocal search for the defect's structures."]}}